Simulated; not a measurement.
{"formula": "Ta9VO25", "space_group": "I-4", "property": "point defect", "of": {"defect": "W on Ta's site", "site": ["Ta", "2a", 0, 0, 0]}, "method": {"name": "HSE06 supercell at one k-point, with the atoms held where r²SCAN left them after a search in PBEsol, and corrected for its size", "program": "VASP 6.6.1, with our DFT code for the band gap and the permittivities, and pydefect 0.10.1 for the correction", "known_error": "Twenty donors' levels were 0.13 eV from measured ones on average, but the eight deeper than 0.1 eV were 0.3 off and the worst 1.2."}, "notes": ["Only the nearest neighbours are listed, so longer bonds may be left out.", "In such a compound of Ta and V, HSE06's gap may be too wide as well as too narrow, and the levels' depths err with it.", "The remaining notes are on the crystal's structure and ground state.", "In our tests on thirteen oxides of pentavalent V, the gap in r²SCAN was from 13% narrower than the measured one to 30% wider, and more often wider."], "caution": "Some of these results are doubtful; see the notes after them.", "structure": {"cell": {"a": 15.734, "c": 3.828}, "sites": [["Ta", "2a", 0, 0, 0], ["Ta", "8g", 0.1033, 0.2201, 0.9984], ["Ta", "8g", 0.1184, 0.6764, 0.997], ["V", "2c", 0, 0.5, 0.25], ["O", "2b", 0, 0, 0.5], ["O", "8g", 0.0114, 0.7211, 0.9954], ["O", "8g", 0.052, 0.1157, 0], ["O", "8g", 0.0563, 0.4275, 0.4885], ["O", "8g", 0.1128, 0.2524, 0.4975], ["O", "8g", 0.1475, 0.6585, 0.5024], ["O", "8g", 0.1767, 0.7833, 0.0066]], "relaxed_in": "r²SCAN", "starting_structure": "a calculated one from the Materials Project"}, "values": {"host_band_gap_eV": 4.05, "stable_charges": [1, 0], "further_charges_may_be_stable": true, "transition_levels": [{"charges": "+1/0", "above_valence_band_eV": 3.11, "below_conduction_band_eV": 0.94}]}, "ground_state": {"method": "r²SCAN", "program": "our DFT code", "energy_above_hull_meV_per_atom": 0, "magnetic_order": "none"}, "notes_on_the_results": {"notes": ["Charges from +1 to −1 were calculated, in a supercell of 105 atoms whose images lie 11.5 Å apart. There, at one mean-value k-point, away from Γ, VASP relaxed ten defect structures with PBEsol, and then, with r²SCAN, the best at each charge that the defect held. A relaxation stops, often at its first step in the second functional, once it is predicted to gain under 4 meV more in the first or 8 meV in the second, and that gain is counted. One that runs out of steps may have up to 50 meV left. The size correction (after Kumagai and Oba) uses a static permittivity of 35 to 55 by axis. Of three sites it is on the one that is lowest at a charge of +1, by 0.16 and 0.17 eV in PBEsol. Its other charges were started only there, and on another site its levels may differ.", "VASP then ran HSE06 on two of the defect's structures and on the perfect cell, with the atoms held. Those are the states that were stable in r²SCAN or might become so, and the hybrid hasn't tested any other charge. The valence-band top is the perfect cell's highest level, moved by r²SCAN's step from its k-point to the true top, and the gap of 4.0 eV is HSE06's by our DFT code. These values leave out spin–orbit coupling, which hardly changes the ground state's gap.", "As the Fermi level rises through the gap, the defect's charge goes from +1 to 0. (+1/0) lies 3.11 eV above the valence-band top and 0.94 eV below the conduction-band bottom. No negative state was found to be stable in the gap.", "Counting from the valence-band top, the study from r²SCAN's energies, in the same gap, has (+1/0) at 3.22 eV.", "At a charge of +1, it has 6 O at 1.83 to 1.95 Å, where Ta had 6 O at 1.91 to 2.00 Å. At a charge of 0, with one unpaired electron and 66% of the atoms' spin on one W, it has 6 O at 1.84 to 1.98 Å, where Ta had 6 O at 1.91 to 2.00 Å.", "Where W has a partly filled d or f shell, its levels are less sure, since its structures and spins are r²SCAN's, and a hybrid too can misplace such a shell. At a charge of −1 the extra electrons spread widely from each of the search's usual starting structures that settled in PBEsol, whose conduction band lies too low. So four distorted starting structures were relaxed again at a k-point where that band lies 0.19 eV higher. None gave a settled structure with those electrons localised in the gap. A DX centre isn't ruled out."]}, "run_times": {"this_property": ["Our DFT code, r²SCAN single point (35 atoms, 24 k-points): 26 s on 4 vCPUs (AMD EPYC).", "Our DFT code, HSE06 single point with band energies (35 atoms, 24 k-points, bands at 3 k-points): 5.2 min on 16 vCPUs (AMD EPYC).", "Our DFT code, r²SCAN single point with band energies (35 atoms, 40 k-points, bands at 4 k-points): 15 s on 16 vCPUs (AMD EPYC).", "Our DFT code, r²SCAN DFPT Γ-point phonons, permittivity and Born charges with their ground state (35 atoms, 24 k-points, further k-points of its own for the field's response): 2.6 min on 16 vCPUs (AMD EPYC).", "Our DFT code, r²SCAN DFPT Γ-point phonons with their ground state (35 atoms, 80 k-points): 4.8 min on 16 vCPUs (AMD EPYC).", "pydefect, finite-size charge corrections, 11 runs: 2 to 3 s each on 4 vCPUs, summing to 25 s.", "Its runs, timed or not, include those on the perfect crystal, and the semilocal search for the defect's structures."]}}